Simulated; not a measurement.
{"formula": "CsCdAlCl6", "space_group": "P312", "property": "relaxed structure and formation energy", "method": {"name": "r²SCAN+rVV10", "program": "dft"}, "notes": ["A learned potential took the relaxation's first steps, and DFT finished it. No distortion of lower symmetry was looked for, except any that an order of spins or orbitals brings, so the crystal may be unstable against one.", "The hull is built from a list of measured and predicted phases of these elements, in the same method. Most of those were relaxed by a learned potential and then loosely by DFT, which in a few left the potential's cell as it was.", "The formation energy is relative to bcc Cs, hcp Cd, fcc Al and Cl₂ molecules.", "Our list of phases has no other structure of this formula, so none was compared.", "The gap of a halide in r²SCAN+rVV10 is typically 25 to 35% too narrow, by our tests."], "values": {"formation_energy_eV_per_atom": -1.827, "energy_above_hull_meV_per_atom": 79, "cohesive_energy_eV_per_atom": 3.35, "band_gap_eV": 4.94, "gap_is_direct": true, "least_direct_gap_eV": 4.94, "density_g_per_cm3": 2.9, "volume_Å3_per_atom": 30.86, "magnetic_order": "none", "dimensions_of_bonding": 3, "is_polar": false, "nearest_neighbours_Å": {"Al–Cl": 2.34, "Cd–Cl": 2.62, "Cs–Cl": 3.42}, "neighbours": {"Cs": "6 Cl at 3.42 Å", "Cd": "6 Cl at 2.62 Å [CdCl₆ octahedron, angles 77 to 95°]", "Al": "6 Cl at 2.34 Å [AlCl₆ octahedron]", "Cl": "1 Al at 2.34 Å, 1 Cd at 2.62 Å (Al–Cl–Cd 97°) and 1 Cs at 3.42 Å"}, "shortest_distances_of_other_pairs_Å": {"Cd–Al": 3.73}, "lowest_mixture_of_other_formulas": [{"formula": "CsAlCl4", "space_group": "Pnma", "share_of_atoms": 0.667, "formation_energy_eV_per_atom": -2.144, "structure_is_from": "the Materials Project"}, {"formula": "CdCl2", "space_group": "R-3m", "share_of_atoms": 0.333, "formation_energy_eV_per_atom": -1.429, "structure_is_from": "the Materials Project"}], "energy_above_that_mixture_meV_per_atom": 79}, "structure": {"cell": {"a": 6.459, "c": 7.688}, "sites": [["Cs", "1a", 0, 0, 0], ["Cd", "1d", "1/3", "2/3", 0.5], ["Al", "1f", "2/3", "1/3", 0.5], ["Cl", "6l", 0.3817, 0.0331, 0.6788]], "relaxed_in": "r²SCAN+rVV10", "before_relaxation": {"source": "a calculated one from the Alexandria database", "space_group": "P312", "cell": {"a": 6.61, "c": 7.759}, "sites": [["Cs", "1a", 0, 0, 0], ["Cd", "1d", "1/3", "2/3", 0.5], ["Al", "1f", "2/3", "1/3", 0.5], ["Cl", "6l", 0.3888, 0.0348, 0.6787]]}}, "notes_on_the_results": {"notes": ["Through its 6 Cl, Cd shares edges with 3 Al. Through its 6 Cl, Al shares edges with 3 Cd. That count leaves out Cs.", "No moments survive from a start with parallel spins.", "The band gap is direct, at Γ. The valence bands are as high at a point near k = (0.16, 0.16, 0.09), to within 0.01 eV. Here k is in the reciprocal axes of the conventional cell."], "on_the_method": {"known_error": "On compounds with a large volume per atom in our tests, it missed measured formation enthalpies by 0.06 eV per atom and volumes by 1.7% on average. Its competing phases and elements may have used any of our builds. Put on one zero, their energies agreed within 0.13 meV per atom in nine of ten, but about one magnetic run in fifty ended in another state."}}, "run_times": {"relaxation_and_ground_state": ["The learned potential PET-MAD, first guess at the structure, which DFT may not use (9 atoms): 14 s on 4 vCPUs (AMD EPYC).", "r²SCAN+rVV10 single point, 2 runs (9 atoms): 13 s (48 k-points, spin-polarised) and 13 s (180 k-points) on 4 vCPUs (Intel Xeon).", "r²SCAN+rVV10 relaxation (9 atoms, 48 k-points, 5 steps): 15 s on 4 vCPUs (Intel Xeon).", "r²SCAN+rVV10 single point with band energies, 2 runs (9 atoms, 48 k-points): 12 s (bands at 14 k-points) and 14 s (bands at 34 k-points) on 4 vCPUs (Intel Xeon).", "Together these used 5.4 vCPU-minutes."]}}